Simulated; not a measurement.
{"formula": "Sr3Pt4Ge4", "space_group": "Immm", "property": "Bader charges", "method": {"name": "r²SCAN, with Bader's analysis of the density", "program": "our DFT code", "known_error": "In our tests on over 100 crystals, our DFT code's and VASP's mean charges of an element differed by 0.01 e in the median, and by about 0.3 e at most, in perchlorates, where our DFT code's match a calculation with all the electrons."}, "notes": ["Sites are numbered by element in the order of the structure's list, and are given only where an element's atoms differ by 0.05 e or more.", "A Bader charge is not an oxidation state: in a salt it's usually smaller, and in an alloy it also counts how the atoms share the space.", "Our own script averages the atoms' charges, and gives any maximum of the density on a bond between two like atoms of a non-metal or metalloid to those atoms.", "Electrons between the atoms, as in an electride, count as an atom's unless the density has a maximum there.", "The values leave out spin–orbit coupling."], "structure": {"cell": {"a": 4.341, "b": 4.462, "c": 24.833}, "sites": [["Sr", "2a", 0, 0, 0], ["Sr", "4j", 0.5, 0, 0.1461], ["Pt", "4i", 0, 0, 0.2471], ["Pt", "4j", 0.5, 0, 0.4011], ["Ge", "4i", 0, 0, 0.4503], ["Ge", "4j", 0.5, 0, 0.301]], "relaxed_in": "r²SCAN", "starting_structure": "a calculated one from the Open Quantum Materials Database"}, "values": {"mean_charges_e": {"Sr": 1.44, "Pt": -1.06, "Ge": -0.02}, "charges_of_unlike_sites_e": {"Pt1": -0.86, "Pt2": -1.25, "Ge1": -0.38, "Ge2": 0.34}, "mean_basin_volumes_Å3": {"Sr": 18.3, "Pt": 26.4, "Ge": 20.0}}, "ground_state": {"method": "r²SCAN", "program": "our DFT code", "energy_above_hull_meV_per_atom": 36, "magnetic_order": "none"}, "run_times": {"this_property": ["Our DFT code, r²SCAN single point with Bader charges (11 atoms, 400 k-points): 53 s on 4 vCPUs (AMD EPYC)."]}}